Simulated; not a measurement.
{"formula": "Cs4Ac3BiS8", "space_group": "R-3m", "property": "refractive index and optical absorption", "method": {"name": "r²SCAN+rVV10 by independent particles, moved to HSE06's gap, without excitons, local fields, phonons or spin–orbit coupling", "program": "dft", "known_error": "In our tests on 54 crystals with direct gaps over 1.2 eV, it missed the refractive index measured below the gap by 3% on average, while Abbe numbers were about a quarter too high, and absorption near the edge was often only half the measured."}, "notes": ["If p, d or f levels of Bi form a band edge, spin–orbit coupling mixes them, which can brighten a weak or forbidden transition, though not one that parity forbids.", "The onsets share the error of HSE06's gap. In our tests on 56 compounds of Tl, Pb or Bi, HSE06 without spin–orbit coupling missed the measured gap by 0.5 eV on average, and was usually too wide.", "The remaining notes are on the crystal's structure and ground state.", "Without spin–orbit coupling, the gap in r²SCAN+rVV10 of a compound of Pb, Bi or Po can be far wider than the real one, as it is in PbTe and Bi₂Te₃.", "With spin–orbit coupling a gap in r²SCAN+rVV10 is usually too narrow, so it needn't be nearer the real one than the gap without."], "caution": "Some of these results are doubtful; see the notes after them.", "values": {"refractive_index_at_long_wavelengths": 2.22, "electronic_permittivity": 4.91, "refractive_index_at_589_nm": 2.34, "refractive_index_at_589_nm_by_polarisation": {"across c": 2.38, "along c": 2.25}, "birefringence_at_long_wavelengths": 0.094, "birefringence_at_589_nm": 0.122, "abbe_number": 13, "onset_of_direct_absorption_at_1_per_μm_eV": 3.7, "onset_above_band_gap_eV": 0.35, "onset_of_direct_absorption_at_10_per_μm_eV": 3.88, "direct_absorption_at_589_nm_per_μm": 0, "efficiency_of_an_ideal_solar_cell_0.5_μm_thick_by_direct_absorption_percent": 0.5}, "structure": {"cell": {"a": 8.758, "c": 24.181}, "sites": [["Cs", "3a", 0, 0, 0], ["Cs", "9e", 0.5, 0, 0], ["Bi", "3b", 0, 0, 0.5], ["Ac", "9d", 0.5, 0, 0.5], ["S", "6c", 0, 0, 0.2323], ["S", "18h", 0.1616, 0.8384, 0.5644]], "relaxed_in": "r²SCAN+rVV10", "starting_structure": "a calculated one from the Alexandria database"}, "ground_state": {"method": "r²SCAN+rVV10", "program": "dft", "energy_above_hull_meV_per_atom": 7, "magnetic_order": "none"}, "notes_on_the_results": {"notes": ["Every transition is moved up by 0.56 eV, which makes the least direct gap 3.62 eV, as in HSE06. The band gap in HSE06 is 3.35 eV, and without phonons nothing is absorbed between the two. The calculated cell is nearly 4 copies of a smaller one, whose bands it folds together, so the least direct gap here may be an indirect gap of that smaller cell.", "The transition across r²SCAN+rVV10's least direct gap, at Γ in this cell's folded zone, is weak: its Kane energy 2|p|²/m is 0.54 eV, as a mean over polarisations (0.78 across c and 0.07 along c). Several states lie at each end, and the Kane energy is summed over those at one end. The first transition at that point whose mean Kane energy is 1 eV or more lies 0.19 eV higher.", "The polarisations' onsets lie close together: their spread, from where one reaches 1 per μm to where all do, is 0.01 eV.", "Up to 11 eV, the mean ε₂, smoothed by 0.1 eV, has peaks of 8.1 at 4.6 eV and 6.3 at 7.4 eV.", "Spin–orbit coupling, which is left out, narrows the band gap by 0.54 eV, and may move the onsets by as much. A solar cell's efficiency could be far from this one."]}, "run_times": {"this_property": ["HSE06 single point with band energies (16 atoms, 25 k-points, bands at 3 k-points): 38 s on 32 vCPUs (Intel Xeon).", "r²SCAN+rVV10 single point with independent-particle optics, 2 runs (16 atoms, 50 k-points): 67 s (1 k-point for the optics, 74 empty bands) and 18 min (128 empty bands, k·p interpolation between the k-points) on 4 vCPUs (Intel Xeon).", "Together these used 98 vCPU-minutes."]}}